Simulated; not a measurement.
{"formula": "Tl2V8O21", "space_group": "C2/m", "property": "dielectric response", "method": {"name": "r²SCAN perturbation theory, at 0 K", "program": "dft", "known_error": "In our tests against measurements, in r²SCAN, electronic permittivities over 5, in transition metals' compounds, were typically 16% too high (12 crystals)."}, "notes": ["In our tests on crystals that have gaps under 1.5 eV and no Pb or Bi, the electronic permittivity was up to 40% off.", "The indices and the reflectance, at normal incidence, hold well below the gap and above the vibrations, and the polarisability is by Clausius and Mossotti's relation. A single permittivity is a mean over directions, and the single index and the reflectance follow from the mean electronic permittivity. The principal indices are listed lowest first, and the birefringence is their spread.", "Tensors have x along a and y in the plane of a and b, and a Born tensor is that of the atom at its site's listed position, with a row for each direction of the field. An element's sites are numbered in the structure's order.", "The listed frequencies are harmonic, at Γ and transverse, with each degenerate set given once, and a negative one is imaginary. Stability away from Γ wasn't calculated.", "The values leave out spin–orbit coupling.", "The remaining notes are on the crystal's structure and ground state.", "The gap in r²SCAN is typically 20 to 30% too narrow, by our tests."], "caution": "Some of these results are doubtful; see the notes after them.", "structure": {"cell": {"a": 15.276, "b": 3.547, "c": 14.994, "beta": 90.26}, "sites": [["Tl", "4i", 0.4738, 0, 0.6869], ["V", "4i", 0.0912, 0, 0.927], ["V", "4i", 0.1702, 0, 0.5246], ["V", "4i", 0.1915, 0, 0.732], ["V", "4i", 0.3114, 0, 0.9273], ["O", "2a", 0, 0, 0], ["O", "4i", 0.0485, 0, 0.8291], ["O", "4i", 0.0951, 0, 0.45], ["O", "4i", 0.1173, 0, 0.6267], ["O", "4i", 0.1941, 0, 0.034], ["O", "4i", 0.2153, 0, 0.8601], ["O", "4i", 0.2858, 0, 0.6882], ["O", "4i", 0.2894, 0, 0.4701], ["O", "4i", 0.3358, 0, 0.2577], ["O", "4i", 0.3816, 0, 0.0472], ["O", "4i", 0.388, 0, 0.8568]], "relaxed_in": "r²SCAN", "starting_structure": "a calculated one from the Materials Project"}, "values": {"static_permittivity": null, "electronic_permittivity": 5.64, "ionic_permittivity": null, "refractive_index": 2.37, "principal_refractive_indices": [2.19, 2.29, 2.62], "birefringence": 0.43, "reflectance_below_the_gap": 0.166, "electronic_polarisability_Å3_per_formula_unit": 58.9, "static_permittivity_tensor": null, "electronic_permittivity_tensor": [[4.8, 0, 0.02], [0, 6.87, 0], [0.02, 0, 5.24]], "born_charges_e": [{"site": "Tl", "mean": 2.14, "tensor": [[2.64, 0, 0.14], [0, 1.45, 0], [0.15, 0, 2.34]]}, {"site": "V1", "mean": 6.2, "tensor": [[6.02, 0, -1.76], [0, 7.69, 0], [-0.88, 0, 4.9]]}, {"site": "V2", "mean": 4.67, "tensor": [[3.1, 0, -0.28], [0, 5.67, 0], [-0.83, 0, 5.25]]}, {"site": "V3", "mean": 6.49, "tensor": [[2.76, 0, 0.44], [0, 10.37, 0], [0.67, 0, 6.35]]}, {"site": "V4", "mean": 4.93, "tensor": [[4.75, 0, 1.39], [0, 6.55, 0], [0.87, 0, 3.5]]}, {"site": "O1", "mean": -2.96, "tensor": [[-5.03, 0, 3.62], [0, -1.43, 0], [2.51, 0, -2.44]]}, {"site": "O2", "mean": -1.68, "tensor": [[-1.09, 0, -0.29], [0, -0.83, 0], [-0.72, 0, -3.11]]}, {"site": "O3", "mean": -1.58, "tensor": [[-1.54, 0, -1.26], [0, -0.9, 0], [-1.59, 0, -2.31]]}, {"site": "O4", "mean": -2.57, "tensor": [[-1.5, 0, 0.4], [0, -1.7, 0], [0.51, 0, -4.5]]}, {"site": "O5", "mean": -2.88, "tensor": [[-1.45, 0, -0.58], [0, -5.54, 0], [-0.11, 0, -1.65]]}, {"site": "O6", "mean": -2.78, "tensor": [[-3.28, 0, -1.06], [0, -1.61, 0], [-0.97, 0, -3.44]]}, {"site": "O7", "mean": -1.19, "tensor": [[-1.94, 0, 0.39], [0, -0.52, 0], [0.61, 0, -1.11]]}, {"site": "O8", "mean": -2.37, "tensor": [[-1.56, 0, 0.48], [0, -4.74, 0], [0.84, 0, -0.82]]}, {"site": "O9", "mean": -3.66, "tensor": [[-1.03, 0, -0.18], [0, -8.36, 0], [-0.24, 0, -1.59]]}, {"site": "O10", "mean": -3.06, "tensor": [[-1.75, 0, -0.68], [0, -6.22, 0], [-0.25, 0, -1.21]]}, {"site": "O11", "mean": -1.2, "tensor": [[-1.64, 0, 1.03], [0, -0.58, 0], [0.69, 0, -1.38]]}], "infrared_active_frequencies_cm-1": [-210, 38, 46, 48, 56, 71, 97, 116, 124, 135, 153, 167, 172, 224, 232, 235, 252, 266, 271, 276, 282, 292, 295, 303, 339, 342, 360, 382, 403, 445, 451, 479, 479, 511, 520, 527, 602, 646, 713, 760, 856, 979, 1012, 1032, 1053], "permittivity_that_each_adds": null, "other_optical_frequencies_cm-1": [-205, 31, 38, 44, 91, 107, 119, 133, 140, 149, 160, 163, 174, 188, 216, 253, 263, 264, 275, 283, 289, 298, 309, 324, 328, 337, 343, 385, 395, 435, 452, 470, 494, 508, 524, 539, 558, 686, 746, 750, 785, 986, 1021, 1032, 1066], "highest_polar_longitudinal_frequency_cm-1": 1081}, "ground_state": {"method": "r²SCAN", "program": "dft", "energy_above_hull_meV_per_atom": 10, "magnetic_order": "none"}, "notes_on_the_results": {"notes": ["The static permittivity is too unsure to count as a result. A vibration at Γ is imaginary, at 210i cm⁻¹, so in r²SCAN the crystal would distort, unless zero-point motion or heat holds it. The ions' response holds only at a minimum. Moving the atoms along the vibration at 210i cm⁻¹ would lower the space group to C2. From the electrons and the real vibrations alone, the static permittivity would be 41.2 along b, and from 20.3 to 27.5 in the plane of a and c, with a mean of 29.7. That leaves out a polar vibration that came out imaginary or at zero, so a real crystal's value may be far higher for a field along that vibration's dipole.", "The lowest optical vibration's kinetic energy is 69% V and 31% O, and the highest one's 75% O and 25% V.", "By site, the lowest vibration's kinetic energy is 68% V3 and 12% O9.", "The structure's symmetry forbids piezoelectricity."]}, "run_times": {"this_property": ["r²SCAN DFPT Γ-point phonons, permittivity and Born charges with their ground state (31 atoms, 48 k-points, further k-points of its own for the field's response): 2.2 min on 16 vCPUs (Intel Xeon)."]}}